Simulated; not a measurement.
{"step": "C6H6* → cyclo[CCHCHCHCHCH]* + H*", "abbreviations": {"C6H6": "benzene, C6H6"}, "face": "Pt(111)", "about": "Part of a network of reactions for the thermal atomic layer deposition of Pt on itself. The slab was cut from the crystal at rev-vdW-DF2's lattice (a = 3.954 Å), and is 6.8 Å thick, with its lowest 50% of atoms held. In rev-vdW-DF2's tests of this slab with Cl, CO and an adatom, a finer k-mesh than the energies' moved an energy of adsorption by up to 0.02 eV (1.5%), a wider cell (where the site was the same) by 0.03 eV (1.7%), and more held layers by 0.04 eV (2.7%), where the percentages are of those energies' mean size.", "method": "Plane-wave PAW DFT in our DFT code. rev-vdW-DF2 made the structures and vibrations, from starts that learned potentials proposed, and r²SCAN+rVV10, optB88-vdW and RPBE are single points on those structures. optB88-vdW is close kin to rev-vdW-DF2, so their agreement shows little, and RPBE has no dispersion, so it binds large fragments too weakly. A star marks what is adsorbed. Each fragment is alone in its cell on a clean face, where a film that grows is crowded and rough. Energies are electronic, with no zero-point energy unless they say so. The slab is Pt76, with its lowest 38 atoms held, in a cell of 1.29 nm² by 22.5 Å, with a dipole correction. Its k-mesh is 2×2 shifted for structures and 3×3 shifted for energies, which are extrapolated from a Gaussian smearing of 0.2 eV. Each energy had a search for lower electronic states. rev-vdW-DF2's also tested for a magnet, and the other methods have spin only where it found one. Wavenumbers are with the slab held still, so by the reduced mass the stretch of a bond to one of its atoms is too low, by up to about half where that atom is much the lighter. Reactants and products are each at their lowest found, and apart, from runs that aren't among those timed here. Free molecules and solids were relaxed in rev-vdW-DF2 too, in cells and meshes of their own, and each method has one cutoff for them and the slab. Atoms count as bonded within 1.22 times the sum of their covalent radii plus 0.1 Å, and hollows of different stacking aren't told apart.", "search": "The learned potential PET-MAD began 18 scans and 40 guesses with the bonds half made, and refined the lowest, which it also tried at 24 other places. Another learned potential climbed from 32 copies of the lowest tops. DFT tried 3 of the lowest paths, and a lower one may exist. Moves between sites and conformers are taken to be faster than the step. One calculator jumped between all these structures, which is the likely cause of any warning on its trajectory's energy.", "known_errors": ["Against 15 barriers of small molecules on Ru, Rh, Ir and NiAl, derived from measurements (three are those of functionals that match molecular beams, one of them RPBE), the mean absolute error was 0.41 eV (46% of the mean size) in rev-vdW-DF2, 0.50 (55%) in r²SCAN+rVV10, 0.35 (39%) in optB88-vdW and 0.16 (18%) in RPBE. On average rev-vdW-DF2 put the 7 from the gas 0.56 eV (77%) too low, the 5 splittings on the surface 0.29 eV (31%) too low and the 3 recombinations 0.28 eV (22%) too high. In rev-vdW-DF2, 29 differences between them of over 0.2 eV (0.87 on average) were 58% off, and 86% had the right sign. So rev-vdW-DF2 missed our pass mark (0.2 eV and 25%, with differences under 50% off and 85% right in sign). RPBE met it. Trends between faces are barely tested. No measured case had a halogen, a precursor or a large ligand, or was on Mo or a silicide.", "A random 162 steps were searched again on PET-MAD alone, about three times as hard and from another seed. In rev-vdW-DF2 its top was over 0.1 eV lower (about 14% of a typical barrier) in 24, and that much higher in 11. Only 10 of the lower ones were converged saddles that lead to the products, and those were at most 0.5 eV lower.", "As a test of the program alone, VASP made r²SCAN+rVV10 single points on the same structures for 1099 steps of smaller fragments without spin. Its barriers differed from our DFT code's by a mean 0.004 eV (0.6% of their mean size), and by at most 0.03."], "outcome": "The top is a saddle that was converged on DFT's forces, with a negative curvature along its mode. DFT relaxations from its two sides gave the structures before and after it. Those could stop at 0.05 eV/Å, so either may be a shelf and no true minimum.", "top_above_the_reactants_eV": {"rev-vdW-DF2": 1.54, "r²SCAN+rVV10": 1.5, "optB88-vdW": 1.64, "RPBE": 1.67, "range": "0.17 eV, 11% of their mean size (0.14 eV without RPBE)"}, "top_above_the_free_molecule_eV": {"rev-vdW-DF2": -0.51, "r²SCAN+rVV10": -1.08, "optB88-vdW": -0.19, "RPBE": 1.44, "range": "2.52 eV, 313% of their mean size (0.89 eV without RPBE)", "signs": "differ, but only by RPBE's"}, "reaction_energy_eV": {"rev-vdW-DF2": 0.9, "r²SCAN+rVV10": 0.77, "optB88-vdW": 1.01, "RPBE": 1.02, "range": "0.25 eV, 27% of their mean size (0.24 eV without RPBE)", "signs": "agree"}, "rates": {"about": "By transition-state theory, at kT/h over the highest in free energy of the top and the two sides, with no tunnelling, diffusion or count of equivalent paths. Where two fragments meet, a constant is per site, and is to be multiplied by both coverages. The adsorbate's atoms vibrate harmonically on a rigid slab, with imaginary modes and those under 50 cm⁻¹ raised to that, which understates the entropy of what is loosely bound.", "°C": [200, 300, 400], "forward": {"rev-vdW-DF2_zero_point_change_to_the_top_eV": -0.18, "rev-vdW-DF2_prefactor_over_the_top_at_300_°C_per_s": "2.2e+13", "log10_rate_constant_per_s": {"rev-vdW-DF2": [-1.3, 1.4, 3.2], "r²SCAN+rVV10": [-0.8, 1.8, 3.6], "optB88-vdW": [-2.3, 0.5, 2.5], "RPBE": [-2.6, 0.3, 2.3], "range": [1.8, 1.5, 1.3], "range_without_RPBE": [1.5, 1.3, 1.1]}}, "backward": {"rev-vdW-DF2_zero_point_change_to_the_top_eV": 0.01, "rev-vdW-DF2_prefactor_over_the_top_at_300_°C_per_s": "1.4e+13", "log10_rate_constant_per_s": {"rev-vdW-DF2": [6.2, 7.4, 8.3], "r²SCAN+rVV10": [5.3, 6.7, 7.7], "optB88-vdW": [6.3, 7.5, 8.4], "RPBE": [6.1, 7.4, 8.3], "range": [1.0, 0.8, 0.7], "range_without_RPBE": [1.0, 0.8, 0.7]}}, "from_the_gas": {"about": "Of an ideal gas that is trapped at every collision, and then either leaves or takes this step, on 15 sites a nm².", "collisions_per_site_and_s_at_10_Pa": [9100.0, 8300.0, 7700.0], "log10_chance_per_collision": {"rev-vdW-DF2": [0.0, 0.0, -0.1], "r²SCAN+rVV10": [0.0, 0.0, 0.0], "optB88-vdW": [-1.2, -1.7, -2.0], "RPBE": [-18.5, -16.0, -14.2], "range": [18.5, 16.0, 14.2], "range_without_RPBE": [1.2, 1.7, 2.0]}}}, "in_rev-vdW-DF2": {"apart": {"C6H6*": "C to 1 Pt (×6)", "cyclo[CCHCHCHCHCH]*": "C to 1 Pt (×6)", "H*": "H to 3 Pt"}, "along_the_path": {"before": {"eV_against_the_top_on_the_structures_mesh": -1.54, "parting_C7–H8_Å": 1.1, "bonded": "C to 1 Pt (×6)"}, "top": {"eV_against_the_top_on_the_structures_mesh": 0.0, "parting_C7–H8_Å": 1.73, "bonded": "C to 1 Pt (×6); H to 1 Pt"}, "after": {"eV_against_the_top_on_the_structures_mesh": -0.56, "parting_C7–H8_Å": 4.42, "bonded": "C to 1 Pt (×6); H to 3 Pt"}}, "at_the_top": {"bonds_to_the_slab_Å": {"C1–Pt(s)": [2.16], "C3–Pt(s)": [2.28], "C5–Pt(s)": [2.13], "C7–Pt(s)": [2.04], "H8–Pt(s)": [1.61], "C9–Pt(s)": [2.13], "C11–Pt(s)": [2.28]}, "own_bonds_Å": {"C1–C3": 1.47, "C3–C5": 1.43, "C5–C7": 1.45, "C7–C9": 1.45, "C1–C11": 1.47, "C9–C11": 1.43}, "bader_charge_e": 0.17, "bader_charges_e": {"C1": -0.03, "C3": -0.04, "C5": -0.05, "C7": -0.1, "C9": -0.05, "C11": -0.04}, "work_function_eV": {"clean": 5.95, "with_it": 4.78}, "d_band_centre_of_the_bonded_atoms_when_clean_eV": -2.18, "largest_move_of_a_slab_atom_Å": 0.34, "wavenumbers_cm-1": "780i 115 176 184 282 330 360 398 492 495 547 571 635 799 807 827 867 888 889 957 960 960 1096 1110 1214 1297 1337 1345 1364 1400 1975 3020 3049 3050 3076 3077", "structure_Å": "C1 0.00 0.00 2.12; H2 -0.92 -0.11 2.70; C3 0.92 -1.15 2.19; H4 0.53 -2.10 2.56; C5 2.34 -0.98 2.09; H6 3.03 -1.76 2.41; C7 2.84 0.33 1.74; H8 4.56 0.54 1.83; C9 2.05 1.49 2.09; H10 2.54 2.41 2.41; C11 0.63 1.33 2.19; H12 0.03 2.16 2.56; Pt(s) -0.79 -0.09 0.11; Pt(s) 1.76 -1.36 0.08; Pt(s) 4.23 0.50 0.26; Pt(s) 1.39 1.74 0.08"}}, "notes": ["No barrier was sought between the gas and its adsorbed state."], "run_times": ["a search for a fragment's poses with the learned potential PET-MAD (88 atoms): 468 s on 16 vCPUs (Intel Xeon).", "a search for a step's saddles with the learned potential PET-MAD (88 atoms): 1,483 s on 16 vCPUs (AMD EPYC).", "rev-vdW-DF2 search for a saddle and its ends in our DFT code, with the learned potential PET-MAD choosing the steps, 2 runs (88 atoms): 750 to 936 s each on 16 vCPUs (AMD EPYC).", "rev-vdW-DF2 relaxation of a slab in our DFT code (76 atoms): 85 s on 16 vCPUs (Intel Xeon).", "rev-vdW-DF2 single point on a slab in our DFT code, with a search for lower electronic states, 3 runs (76 to 88 atoms): 46 to 482 s each on 16 vCPUs (AMD EPYC, Intel Xeon).", "r²SCAN+rVV10 single point on a slab in our DFT code, with a search for lower electronic states, 2 runs (76 to 88 atoms): 191 to 208 s each on 16 vCPUs (AMD EPYC).", "optB88-vdW single point on a slab in our DFT code, with a search for lower electronic states, 2 runs (76 to 88 atoms): 64 to 71 s each on 16 vCPUs (AMD EPYC).", "RPBE single point on a slab in our DFT code, with a search for lower electronic states, 2 runs (76 to 88 atoms): 60 to 78 s each on 16 vCPUs (AMD EPYC).", "searches for saddles and their ends with a learned potential, and not DFT (88 atoms): 13 s on one shared H100.", "rev-vdW-DF2 force constants of an adsorbate by finite differences in our DFT code, 2 runs (88 atoms): 874 to 942 s each on 16 vCPUs (AMD EPYC)."]}